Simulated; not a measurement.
{"formula": "ZrTi2Pt4Sb4", "space_group": "I-42m", "property": "band gap", "method": {"name": "HSE06, without phonons or spin–orbit coupling, but for the values that name the coupling", "program": "dft", "known_error": "In our tests on nine compounds of Pd, Pt or Ir without moments, none an oxide, fluoride or chloride, HSE06 missed the measured gap by 0.3 eV on average, either way."}, "notes": ["The change that spin–orbit coupling makes to the gap is from HSE06 made self-consistent with it.", "Coordinates of k are in the reciprocal axes of the conventional cell."], "values": {"band_gap_eV": 1.56, "gap_type": "indirect", "valence_top_at": "Γ", "conduction_bottom_at": "zone-boundary point k = (0, 0, 1)", "least_direct_gap_eV": 1.9, "least_direct_gap_at": "Γ", "band_gap_with_spin_orbit_eV": 1.41, "least_direct_gap_with_spin_orbit_eV": 1.77}, "structure": {"cell": {"a": 6.278, "c": 12.281}, "sites": [["Zr", "2a", 0, 0, 0], ["Ti", "4d", 0, 0.5, 0.25], ["Pt", "8i", 0.2372, 0.2372, 0.1345], ["Sb", "4c", 0, 0.5, 0], ["Sb", "4e", 0, 0, 0.266]], "relaxed_in": "r²SCAN", "starting_structure": "a calculated one from the Open Quantum Materials Database"}, "ground_state": {"method": "r²SCAN", "program": "dft", "energy_above_hull_meV_per_atom": 11, "band_gap_eV": 1.03, "band_gap_with_spin_orbit_eV": 0.91, "magnetic_order": "none"}, "run_times": {"this_property": ["HSE06 single point with band energies, 2 runs (11 atoms): 19 s (16 k-points, bands at 1 k-point) and 66 s (75 k-points, bands at 5 k-points) on 16 vCPUs (AMD EPYC).", "HSE06+SOC single point with band energies (11 atoms, 16 k-points, bands at 1 k-point): 2.3 min on 16 vCPUs (AMD EPYC).", "Together these used 59 vCPU-minutes."]}}